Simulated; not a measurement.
{"formula": "TiFeNiPt", "space_group": "Pmmm", "property": "electric field gradients and quadrupole couplings", "method": {"name": "r²SCAN", "program": "our DFT code", "known_error": "These runs use our DFT code's usual PAW data, as the ground state did."}, "notes": ["The gradients are for atoms at rest. Vzz is the tensor's principal value of largest size. A coupling is the size of eQVzz/h, for the isotope's tabulated quadrupole moment Q (Stone, IAEA, INDC(NDS)-0833, 2021).", "Spin–orbit coupling is left out, which can move the gradients at and beside Pt. In our tests it moved some heavy elements' by next to nothing, and Bi's in Bi₂Se₃ by over half.", "We haven't compared a gradient at Pt with measurement, so the known error doesn't cover it.", "The gradients are those of the magnetic state, whose order, uneven filling of the orbitals or slight distortion can give a site a gradient or an asymmetry that the structure's symmetry forbids. Where it makes a site's atoms differ, the largest is given. An NQR line leaves out the hyperfine field of that order, which would split it.", "The remaining notes are on the crystal's structure and ground state.", "r²SCAN puts the magnetic metals Cr, Fe and Co too low in energy beside many of their compounds, so one that has been made can seem unstable, most of all where that element is among its competing phases.", "r²SCAN can give a metal moments that are too large, or that the real one lacks, and can choose the wrong order."], "caution": "Some of these results are doubtful; see the notes after them.", "structure": {"cell": {"a": 3.702, "b": 3.727, "c": 3.797}, "sites": [["Ti", "1a", 0, 0, 0], ["Fe", "1f", 0.5, 0.5, 0], ["Ni", "1d", 0.5, 0, 0.5], ["Pt", "1g", 0, 0.5, 0.5]], "relaxed_in": "r²SCAN", "starting_structure": "a calculated one from the Alexandria database"}, "values": {"sites": {"Ti": {"Vzz_1e21_V_per_m2": -1.03, "asymmetry": 0.32, "isotope": "49Ti", "quadrupole_coupling_size_MHz": 6.14, "highest_NQR_line_MHz": 1.3}, "Fe": {"Vzz_1e21_V_per_m2": 3.94, "asymmetry": 0.65}, "Ni": {"Vzz_1e21_V_per_m2": 0.71, "asymmetry": 0.54, "isotope": "61Ni", "quadrupole_coupling_size_MHz": 2.77, "highest_NQR_line_MHz": 1.45}, "Pt": {"Vzz_1e21_V_per_m2": 6.99, "asymmetry": 0.85, "Vzz_axis": "along b"}}}, "ground_state": {"method": "r²SCAN", "program": "our DFT code", "energy_above_hull_meV_per_atom": 30, "magnetic_order": "ferrimagnetic"}, "notes_on_the_results": {"notes": ["By Löwdin's projections in our DFT code, Pt's d orbitals hold 8.97 electrons, and dxy + dx²−y² − (dxz + dyz)/2 − dz² is +0.01, with z along the axis of Vzz. These counts move charge from anions to cations, so they compare only between sites with like neighbours, and to about 0.03 electron. A positive imbalance makes Vzz more positive, but uneven p orbitals, which aren't counted, often outweigh it.", "The gradient at Pt is what is left of large parts that cancel.", "The gradient at Ni is less sure than the known error says. In our repeats of gradients over 0.3 × 10²¹ V/m² that passed our other checks, our DFT code's and VASP's sizes differed by over a quarter at 17 of 48 sites of Ni, against 4% of the sites of most other elements.", "At Ti, Fe and Ni, a coarser mesh of k-points may change the gradient by up to a quarter, or by 0.04 × 10²¹ V/m² where it is small.", "Where the asymmetry is near 1, Vzz's sign and axis say little."]}, "run_times": {"this_property": ["Our DFT code, r²SCAN single point with electric field gradients (4 atoms, 18,522 k-points, spin-polarised): 2.6 min on 16 vCPUs (Intel Xeon).", "Our DFT code, r²SCAN single point with electric field gradients on a coarser k-mesh as a check (4 atoms, 7,260 k-points, spin-polarised): 43 s on 16 vCPUs (Intel Xeon).", "Our DFT code, r²SCAN single point (4 atoms, 4,056 k-points, spin-polarised): 51 s on 16 vCPUs (AMD EPYC).", "Together these used 66 vCPU-minutes."]}}